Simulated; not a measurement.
{"title": "the first reaction of F₂ near the Si–Si dimer bond of (*Si)₂(*SiH)SiH, on Si(100)-(2×1), with one H on each dimer atom", "sort": "an etchant's first reaction at a bond", "process": "chemical etching, by neutral molecules or atoms in a vacuum, with no ions, light or solvent", "equation": "the surface + F₂(g) → F (on a further Si51 and a further Si56) + F (on the site's own Si49), with the surface's Si51–Si56 parted", "notation": "A star marks an atom that is bound to the rest of the solid, a dot a dangling bond, and (g) one molecule or atom in the gas.", "surface": "Si(100)-(2×1), with one H on each dimer atom.", "molecules": ["F₂, fluorine"], "method": {"slab": "The slab was cut from the bulk crystal, with 7 atomic layers and an H-capped back. The lowest 2 layers and their H are held. For this record DFT relaxed all but the 32 held atoms of the slab's 80 (Si₅₆H₂₄), in a periodic cell of 10.87 by 10.87 Å at 90° (1.18 nm²) that is 25 Å high.", "dft": "Plane-wave PAW DFT, with a cutoff of 570 eV (around which the plane waves fade out), a 2×2 mesh of k-points shifted from Γ by 0.5 and 0.5 of a step, Gaussian smearing of 0.01 eV and a dipole correction. Each gas is one molecule in a box, at the same cutoff. Structures were converged on r²SCAN+rVV10's own forces, to 0.03 eV/Å unless a doubt says otherwise, by our optimiser, in which a learned potential only chooses the next point. Each energy is then a single point with a search for lower electronic states, magnetic ones included. The values in HSE06-D3(BJ), rev-vdW-DF2, RPBE and ωB97M-V are such single points on r²SCAN+rVV10's structures, and not those methods' own minima or saddles. RPBE has no dispersion term, so can put a state that dispersion binds, as it does a large adsorbed molecule, far too high.", "search": "Paths were searched with the potential PET-MAD (PET-MAD-S 1.6, learned from r²SCAN without spin), with D3(BJ) added. From 3 choices of reacting atoms it relaxed 80 poses with the bonds half made, tried to climb from 16 of them to saddles, and drove the bonds from 10 other starts, and found 10 paths, repeats included. The choices were of these sorts: end on; side on. One of the lowest paths was then tried in DFT. A lower path, or another reaction altogether, may exist. Any barrier between the gas and the path's start wasn't searched for in DFT. Beside those counts, a second search from 40 new starts, with another learned potential, offered DFT no further path. Paths that begin after some other reaction were refused.", "zero_point_terms": "They are harmonic, from the vibrations of 12 atoms at and around the reacting bonds, with all the others held.", "warnings": "The optimiser's points go through the program's interface for dynamics, which can warn of a trajectory's energy whenever the search jumps to an unrelated structure. A real change of electronic state at a given structure shows against its single point, and is then listed as a doubt."}, "known_errors": ["Where 17 saddles from the same search were set against experiments, mostly for small molecules on silicon and metals, r²SCAN+rVV10's energy from the gas was off by 0.38 eV on average (70% of their mean size), and too low in 16. Against seven measured activation energies of eliminations from silanes, halodisilanes and germanes in the gas, r²SCAN+rVV10 with zero-point terms was off by 0.18 eV on average (8%), and missed our mark on the changes between like reactions (0.28 eV off, or about 100% of their mean size). On those molecules ωB97M-V (7%) and CCSD(T) (5%) met our marks. The highest step of one atom's removal didn't predict the measured activation energies of eight whole etches of Si and SiO₂, and missed our mark. Three of those, all by halogens or their atoms, had a stage for which no path to a stable product was found, and the other five were off by 0.8 eV on average (about 80%).", "In a random 44 steps with a whole barrier, a harder search from another seed moved that by a mean 0.04 eV (3%), and lowered no highest saddle by over 0.05 eV, but in two it found only a barrier 0.3 or 0.5 eV (5 or 48%) higher. Of eight with a partial or stray path, it lowered one by 1.05 eV (75% of those barriers' mean). Of 11 with no barrier, it gave a saddle in one. ", "Energies are electronic ones, extrapolated to no smearing, with no zero-point, thermal or entropy terms and no spin–orbit coupling. They hold for this slab and coverage, and the slab's size wasn't varied for this case.", "Only this bond was searched, so the etchant may react more easily at another. "], "doubts": ["This is the flat monohydride, whereas a wafer that was last cleaned in HF is rougher and richer in H.", "Some of these results are doubtful; see the notes after them."], "reacting_bonds": {"mechanism_searched": "A search for the cleavage of just this bond found no path from the whole etchant and surface. So this one asked only for one F–F bond's parting beside it, and the equation tells what followed.", "how_the_search_began": "side on", "bonds_to_break": ["F81–F82"], "pairs_that_the_search_drew_together": ["Si49–F81", "Si52–F82"], "bonds_free_to_break_or_stay": ["Si49–Si52"]}, "outcome": "No barrier was found along this path. DFT followed it downhill to the reacted state. It starts 0.07 eV below the reactants apart, with the gas's nearest atom 2.7 Å from one of the surface's.", "values": [{"quantity": "barrier from the path's start to its end", "definition": "No saddle was found, in r²SCAN+rVV10. The other methods didn't test that.", "eV": {"r²SCAN+rVV10": 0.0}}, {"quantity": "reaction energy", "definition": "The energy of the path's end less that of the reactants apart. It's negative where the step releases energy. The product is the minimum in which this path ends, and may not be the lowest.", "eV": {"r²SCAN+rVV10": -5.95, "HSE06-D3(BJ)": -5.69, "rev-vdW-DF2": -5.72, "RPBE": -5.02, "ωB97M-V": -6.06}, "agreement": "The slab's 4 methods with dispersion agree on the sign, and span 0.37 eV, or 6% of r²SCAN+rVV10's value. RPBE, without dispersion, has the same sign as r²SCAN+rVV10.", "zero_point_term_to_add_eV": {"r²SCAN+rVV10": 0.05}}], "states": {"about": "All of these are r²SCAN+rVV10's, unless a key names another method. An atom's number is its place in the cell, and a bonded neighbour is any atom within about 1.3 times the sum of the covalent radii, which at a saddle can be a mere contact. Energies count from the surface before the step, with any arriving gas far away. Stiff vibrations are the harmonic ones above 1300 cm⁻¹, of the atoms around the reacting bonds alone. Bader's charges are left out where their basins were doubtful, and on a slab with covalent bonds between like atoms, where their signs can mislead. Löwdin's are on another scale, and are too positive by the electrons that their orbitals miss, as their mean shows. A slab's gap and edges are those of the whole thin slab at its k-points, surface states and underside included, so they aren't the material's own. Those points omit Γ, so they can overstate even the slab's gap, and serve only to compare states. Where a molecule has no bound empty level, its LUMO is a state of its box. The dipole is the whole cell's, and is positive where its positive end is on top.", "in_order": [{"state": "the surface before the step", "is": "a minimum", "lengths_Å": {"Si49–Si52": 2.41}, "stiff_vibrations_per_cm": [2154, 2162], "bonded_neighbours_Å": {"Si49": "H73 1.49, Si41 2.36, Si48 2.36, Si52 2.41", "Si52": "H76 1.49, Si43 2.36, Si44 2.36, Si49 2.41"}, "loewdin_charges_e": {"Si49": 0.15, "Si52": 0.15, "mean of all atoms": 0.04}, "gap_eV": {"r²SCAN+rVV10": 1.69, "HSE06-D3(BJ)": 2.12}, "band_edges_from_the_vacuum_eV": {"r²SCAN+rVV10": {"highest_filled": -5.24, "lowest_empty": -3.56}, "HSE06-D3(BJ)": {"highest_filled": -5.49, "lowest_empty": -3.37}}, "dipole_e_Å": 0.04}, {"state": "the arriving gas", "is": "a molecule of F₂", "lengths_Å": {"F81–F82": 1.4}, "bonded_neighbours_Å": {"F81": "F82 1.40", "F82": "F81 1.40"}, "loewdin_charges_e": {"F81": 0.02, "F82": 0.02, "mean of all atoms": 0.02}, "homo_lumo_gap_eV": {"r²SCAN+rVV10": 4.73, "HSE06-D3(BJ)": 7.19}}, {"state": "the path's start", "is": "no minimum, but the point from which DFT's free relaxation began, as the potential's search placed it", "energy_eV": -0.07, "lengths_Å": {"F81–F82": 1.44, "Si49–F81": 3.61, "Si52–F82": 3.59, "Si49–Si52": 2.41}}, {"state": "the path's end", "is": "a minimum", "energy_eV": -5.95, "lengths_Å": {"F81–F82": 2.67, "Si49–F81": 1.71, "Si52–F82": 4.26, "Si49–Si52": 2.42}, "stiff_vibrations_per_cm": [2142, 2155], "bonded_neighbours_Å": {"Si49": "H73 1.49, F81 1.71, Si48 2.38, Si52 2.42, Si41 2.60", "Si52": "H76 1.49, Si44 2.34, Si43 2.37, Si49 2.42", "F81": "Si49 1.71", "F82": "Si51 1.79, Si56 1.81"}, "loewdin_charges_e": {"Si49": 0.62, "Si52": 0.14, "F81": -0.55, "F82": -0.4, "mean of all atoms": 0.04}, "gap_eV": {"r²SCAN+rVV10": 1.22, "HSE06-D3(BJ)": 1.67}, "dipole_e_Å": -0.09, "other_bonds_since_the_reactants": "Si51–F82 and Si56–F82 formed, and Si51–Si56 parted"}]}, "structures": {"about": "Positions in Å of the reacting groups and the atoms that hold them, with the vacuum along +z. The minima and saddles are r²SCAN+rVV10's. The slab is periodic in its plane, so two bonded atoms may be printed a cell apart.", "the path's start": "Si41 4.15 6.72 13.72; Si43 4.00 1.44 13.72; Si44 6.72 4.16 13.72; Si48 1.44 4.00 13.72; Si49 3.22 4.93 14.94; Si51 2.21 0.51 14.95; Si52 4.93 3.23 14.94; Si56 0.51 2.21 14.95; H73 2.82 5.34 16.32; H76 5.34 2.82 16.32; F81 4.51 4.54 18.29; F82 3.51 3.51 18.23", "the path's end": "Si41 4.05 6.55 13.82; Si43 4.08 1.48 13.73; Si44 6.73 4.16 13.70; Si48 1.45 4.11 13.75; Si49 3.11 4.68 15.36; Si51 2.55 0.17 14.92; Si52 5.02 3.24 15.00; Si56 0.13 2.55 14.90; H73 2.99 5.75 16.40; H76 5.52 2.71 16.31; F81 2.52 3.46 16.40; F82 1.27 1.28 15.50"}, "notes_on_the_results": {"doubts": ["By the path's end, Si51–Si56 parted too. The search didn't ask for that, and the energies include it."]}, "run_times": ["search for the step's paths with the learned potential PET-MAD and D3(BJ), 2 runs (82 atoms): 333 to 5,470 s each on 16 vCPUs (AMD EPYC).", "starts for a second search with the learned potential PET-MAD and D3(BJ), 2 runs (82 atoms): 168 to 230 s each on 8 vCPUs (AMD EPYC, Intel Xeon).", "searches for saddles and their ends with a learned potential, and not DFT, 2 runs (82 atoms): 83 to 316 s each on one shared H100.", "r²SCAN+rVV10 relaxation, with the learned potential PET-MAD choosing the steps, 5 runs (80 to 82 atoms): 23 to 69 s each on 16 vCPUs (AMD EPYC, Intel Xeon).", "r²SCAN+rVV10 single point, with a search for lower electronic states, 7 runs (80 to 82 atoms): 51 to 335 s each on 16 vCPUs (AMD EPYC, Intel Xeon).", "r²SCAN+rVV10 relaxation of a molecule in the DFT code, with the learned potential PET-MAD choosing the steps (2 atoms): 16 s on 8 vCPUs (AMD EPYC).", "r²SCAN+rVV10 single point of a molecule in the DFT code, with a search for lower electronic states (2 atoms): 18 s on 8 vCPUs (AMD EPYC).", "r²SCAN+rVV10 search for saddles and their ends in the DFT code, with the learned potential PET-MAD choosing the steps, 2 runs (82 atoms): 184 to 3,089 s each on 16 vCPUs (AMD EPYC).", "search for the lowest product with the learned potential PET-MAD and D3(BJ) (82 atoms): 110 s on 16 vCPUs (Intel Xeon).", "rev-vdW-DF2 single point of a molecule in the DFT code, with a search for lower electronic states (2 atoms): 8 s on 8 vCPUs (AMD EPYC).", "RPBE single point of a molecule in the DFT code, with a search for lower electronic states (2 atoms): 5 s on 8 vCPUs (AMD EPYC).", "HSE06-D3(BJ) single point of a molecule in the DFT code, with a search for lower electronic states (2 atoms): 14 s on 8 vCPUs (AMD EPYC).", "ωB97M-V single point of a molecule in the DFT code, with a search for lower electronic states (2 atoms): 33 s on 8 vCPUs (AMD EPYC).", "rev-vdW-DF2 single point, with a search for lower electronic states, 4 runs (80 to 82 atoms): 30 to 41 s each on 16 vCPUs (AMD EPYC).", "RPBE single point, with a search for lower electronic states, 4 runs (80 to 82 atoms): 23 to 45 s each on 16 vCPUs (AMD EPYC, Intel Xeon).", "HSE06-D3(BJ) single point, with a search for lower electronic states, 3 runs (80 to 82 atoms): 15 to 17 s each on one H200.", "ωB97M-V single point, with a search for lower electronic states, 2 runs (80 to 82 atoms): 36 to 40 s each on one H200.", "r²SCAN+rVV10 force constants by finite differences in the DFT code, 3 runs (80 to 82 atoms): 775 to 1,096 s each on 16 vCPUs (AMD EPYC 9755).", "r²SCAN+rVV10 force constants by finite differences in the DFT code (2 atoms): 20 s on 8 vCPUs (AMD EPYC).", "ωB97M-V single point, with a search for lower electronic states (82 atoms): 35 s on one H100.", "search for open lines to the bond with the learned potential PET-MAD and D3(BJ) (82 atoms): 719 s on 16 vCPUs (AMD EPYC).", "r²SCAN+rVV10 search for a direct attack in the DFT code, with the learned potential PET-MAD choosing the steps (82 atoms): 878 s on 16 vCPUs (Intel Xeon).", "search for an intact product with the learned potential PET-MAD and D3(BJ) (82 atoms): 408 s on 16 vCPUs (AMD EPYC).", "HSE06-D3(BJ) single point, with a search for lower electronic states (82 atoms): 277 s on 16 vCPUs (AMD EPYC).", "ωB97M-V single point, with a search for lower electronic states (82 atoms): 1,353 s on 16 vCPUs (AMD EPYC)."]}